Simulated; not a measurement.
{"formula": "Sr3Sn5", "space_group": "Cmcm", "property": "orbital make-up of the electronic states", "method": {"name": "r²SCAN, with Löwdin's projections of the states", "program": "our DFT code", "known_error": "In our tests on 61 crystals, our DFT code and VASP agreed within 0.05 eV on a centre and 1 point on a share nine times in ten, but another choice of orbitals often changes a share by 10 to 60% of itself, and typically moves a centre by 0.1 eV, or by 0.3 for an early metal's d and 0.7 for a metal's p."}, "notes": ["Our DFT code projects the states on free atoms' orbitals, made orthogonal by Löwdin's method, and our own script averages over energy, so counts and shares are approximate.", "A shell's centre is the mean energy of the middle 80% of its filled states, over all its element's atoms, and its marks are the means around their 10% and 90% points. Its count includes its share of the bonds, so a formally empty shell has one too.", "Energies are from the Fermi level, and states are counted down to −17 eV. A shell may have gaps between its marks, so its centre is a mean and needn't be a level. Weight in a distant band can pull a mark far out, and the centre too.", "Densities of states are of both spins, and are converged to about 5%, except beside narrow peaks and in dips. Those at the Fermi level are averaged over about 0.1 eV, so beside a steep edge they take in its tail.", "The rest of the states lies in shells that aren't named, such as most elements' outer s, or in no orbital, as between the atoms. Most metals' empty p shells aren't projected on, so their neighbours' counts and shares take in part of that weight.", "The empty d shell of Sr is projected on for the shares, and not for the counts.", "The d shell of Sr is wide enough to take in part of the neighbours' states, so its weight at the Fermi level can be too high.", "These states are calculated without spin–orbit coupling, which would split Sn 5p."], "structure": {"cell": {"a": 10.739, "b": 8.663, "c": 10.928}, "sites": [["Sr", "4c", 0, 0.1513, 0.25], ["Sr", "8e", 0.2981, 0, 0], ["Sn", "4c", 0, 0.5479, 0.25], ["Sn", "8f", 0, 0.1863, 0.5541], ["Sn", "8g", 0.1976, 0.7924, 0.25]], "relaxed_in": "r²SCAN", "starting_structure": "a measured one from the Crystallography Open Database"}, "values": {"filled_shells": {"Sn 5s": {"electrons_per_atom": 1.6, "centre_eV": -7.07, "lower_mark_eV": -10.0, "upper_mark_eV": -3.3}, "Sn 5p": {"electrons_per_atom": 3.1, "centre_eV": -2.36, "lower_mark_eV": -6.1, "upper_mark_eV": -0.7}}, "states_at_the_fermi_level_per_eV_per_atom": 0.4, "mean_states_per_eV_per_atom_in_ranges_from_the_fermi_level": {"−1.5 to 0 eV": 0.48, "−0.3 to 0 eV": 0.44, "0 to 0.3 eV": 0.35, "0 to 1.5 eV": 0.48}, "shares_at_the_fermi_level_percent": {"Sn 5p": 55, "Sr 4d": 35, "Sn 5s": 4, "the rest": 6}, "states_at_the_fermi_level_per_eV_per_atom_of_its_element": {"Sr 4d": 0.38, "Sn 5s": 0.028, "Sn 5p": 0.36}}, "ground_state": {"method": "r²SCAN", "program": "our DFT code", "energy_above_hull_meV_per_atom": 22, "magnetic_order": "none"}, "notes_on_the_results": {"notes": ["Within 1.5 eV of the Fermi level the density of states, per eV and atom and averaged over about 0.1 eV, is highest (0.77) at −1.10 eV. Within 1.5 eV of the Fermi level it is lowest (0.067) at −0.65 eV."]}, "run_times": {"this_property": ["Our DFT code, r²SCAN single point with density of states, 2 runs (16 atoms, 144 k-points, 600-point k-mesh for the density of states): 57 to 61 s each on 16 vCPUs (AMD EPYC).", "Of these, the runs added for the analysis of the shells (methods run: r²SCAN) used 15 vCPU-minutes.", "Of these, the runs added for the analysis of the Fermi level (methods run: r²SCAN) used 16 vCPU-minutes.", "A calculation may also rest on runs that weren't added for it."]}}